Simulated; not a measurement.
{"formula": "La6Co2C", "space_group": "C2/m", "property": "plasma frequency and Fermi velocity", "method": {"name": "r²SCAN+rVV10", "program": "The DFT code and BoltzTraP2 26.3.1", "known_error": "In our tests on 28 metals, its plasma frequencies missed the measured ones by 13% in the median and were mostly too high, most of all in the magnets Fe and FeSn, at 1.7 and 2.6 times the measured."}, "notes": ["BoltzTraP2 interpolated the bands from 1926 irreducible k-points. The sums over the Fermi surface are at 300 K, without spin–orbit coupling. The plasma frequency is Drude's, unscreened. All electrons are taken to have one mean free path λ, which isn't calculated. Correlations that make electrons heavier are left out.", "These are the figures of the magnetic order that is given, and can change much with that order.", "The remaining notes are on the crystal's structure and ground state.", "r²SCAN puts the magnetic metals Cr, Fe and Co too low in energy beside many of their compounds, so one that has been made can seem unstable, most of all where that element is among its competing phases."], "caution": "The crystal's structure or ground state is in some doubt; see the notes after the results.", "values": {"plasma_frequency_eV": 2.27, "rms_fermi_velocity_1e5_m_per_s": 2.96, "resistivity_times_mean_free_path_1e-16_ohm_m2": 30.3, "lowest_plasma_frequency_eV": 1.94, "highest_plasma_frequency_eV": 2.47, "resistivity_times_mean_free_path_along_best_axis_1e-16_ohm_m2": 26.0, "resistivity_times_mean_free_path_along_worst_axis_1e-16_ohm_m2": 40.1, "spin_polarisation_of_current_percent": 9}, "structure": {"cell": {"a": 16.956, "b": 3.934, "c": 7.969, "beta": 102.82}, "sites": [["La", "4i", 0.1512, 0, 0.0485], ["La", "4i", 0.1775, 0, 0.5786], ["La", "4i", 0.4847, 0, 0.7622], ["Co", "4i", 0.3346, 0, 0.6932], ["C", "2a", 0, 0, 0]], "relaxed_in": "r²SCAN+rVV10", "starting_structure": "a calculated one from the Alexandria database"}, "ground_state": {"method": "r²SCAN+rVV10", "program": "dft", "energy_above_hull_meV_per_atom": 87, "magnetic_order": "ferromagnetic", "kind_of_order_is_decided_in_this_method": false}, "notes_on_the_results": {"notes": ["The plasma frequency is 2.47 eV along b, 2.36 at 6° from the normal to the ab plane and 1.94 at 6° from a, with a root mean square of 2.27.", "The resistivity times λ is 26.0 × 10⁻¹⁶ Ω m² along b, 28.0 normal to the ab plane and 40.1 along a, with a harmonic mean of 30.3.", "The mean plasma frequency is 1.67 eV for the majority spin and 1.53 eV for the minority spin, which add in squares. In these sums the two spins have 0.34 and 0.31 states per eV and atom, with root-mean-square velocities of 3.00 and 2.90 × 10⁵ m/s. With one relaxation time, the current's spin polarisation is 9%, in favour of the majority spin.", "The remaining notes are on the crystal's structure and ground state.", "The crystal's strongest bonds, judged by their lengths, formed layers before its relaxation, and now form a three-dimensional network.", "The magnetic order is undecided, since no order with opposed spins was tried. DFT often gives a metal weak moments that the real one lacks, so this one's may not be real."]}, "run_times": {"this_property": ["r²SCAN+rVV10 single point with band energies, 9 runs (9 atoms, 405 k-points, spin-polarised): from 47 s (bands at 262 k-points) to 1.7 min (bands at 642 k-points) on 16 vCPUs (AMD EPYC), summing to 11 min.", "BoltzTraP2, band interpolation and Boltzmann transport, 4 runs (9 atoms): from 4 s (12 bands, 82 irreducible k-points) to 20 s (13 bands, 1,926 irreducible k-points) on 4 vCPUs (AMD EPYC), summing to 35 s.", "Together these used 3.0 vCPU-hours."]}}